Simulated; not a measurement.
{"formula": "Hg2UF6", "space_group": "P-31m", "property": "optical response and colour of a metal", "method": {"name": "r²SCAN+rVV10", "program": "dft", "known_error": "In our tests on 21 metals, its reflectance near 633 nm missed the measured one by 4 percentage points in the median, but by 19 to 28 in copper, TiN and AuAl₂, and in an earlier test by 38 in VN."}, "notes": ["The spectrum is that of independent particles, without local fields or spin–orbit coupling. The free electrons' damping isn't calculated, but taken as 0.1 eV. The transitions between bands are smeared by 0.1 eV, and their lifetimes, which would smooth peaks and dips, are left out.", "A reflectance is a flat surface's at normal incidence, and the colour is that of its mirror reflection in daylight. They and ε are means over polarisations. The film is free-standing and has that mean ε, and the sunlight is AM1.5G. The sphere is far smaller than the wavelength, and a value for a range is a mean over photon energy. The dip is the lowest clear local minimum from 390 to 750 nm, and its place is only rough.", "The lowest plasmon is taken as the first energy at which ε₁ rises through zero with an ε₂ under 2, or under 5 if that zero is sharp. The strongest peak of energy loss can lie far higher.", "The remaining notes are on the crystal's structure and ground state.", "A partly filled 5f shell has several states in r²SCAN, and a calculation can end in one that is up to 0.1 eV per atom above the lowest, with another gap and another ranking of the magnetic orders. In our tests against measurement, r²SCAN bound uranium's fluorides and chlorides too strongly, by 0.06 to 0.24 eV per atom, and most at its highest valences.", "The ground state's moments on uranium are the spins alone, without the orbital moments that spin–orbit coupling brings. The real moments on uranium, and their order, may be quite different, or they may vanish.", "r²SCAN+rVV10 can give a metal moments that are too large, or that the real one lacks, and can choose the wrong order."], "caution": "The crystal's structure or ground state is in some doubt; see the notes after the results.", "structure": {"cell": {"a": 4.944, "c": 7.28}, "sites": [["Hg", "2c", "1/3", "2/3", 0], ["U", "1b", 0, 0, 0.5], ["F", "6k", 0.334, 0, 0.3266]], "relaxed_in": "r²SCAN+rVV10", "starting_structure": "a calculated one from the Alexandria database"}, "values": {"unscreened_plasma_energy_of_free_electrons_eV": 2.89, "least_unscreened_plasma_energy_over_polarisations_eV": 0.19, "polarisation_of_plasmon_and_onset": "across c", "lowest_plasmon_eV": 1.65, "interband_onset_eV": null, "width_of_clear_window_above_plasmon_eV": 0.86, "reflectance_percent": {"450 nm": 17, "550 nm": 10, "633 nm": 5, "650 nm": 5}, "permittivity_at_633_nm": {"ε1": 2.6, "ε2": 0.13}, "dip_in_reflectance": {"wavelength_nm": 680, "reflectance_percent": 4}, "interband_ε2": {"0.5 eV": 0.04, "0.75 eV": 0.01, "1 eV": 0.0, "1.25 eV": 0.0, "1.5 eV": 0.0, "2 eV": 0.04, "3 eV": 3.8, "5 eV": 0.99}, "colour_CIELAB": {"L*": 37, "a*": -1, "b*": -19, "C*": 19}, "sunlight_absorbed_by_an_opaque_piece_percent": 67, "daylight_through_a_10_nm_film_percent": 93, "width_of_hyperbolic_range_eV": 1.3, "absorption_of_a_small_sphere_in_water_um2_per_um3": {"400 to 700 nm": 4.5, "700 to 1350 nm": 24}, "mean_interband_ε2_from_800_to_2500_nm": 0.01}, "ground_state": {"method": "r²SCAN+rVV10", "program": "dft", "energy_above_hull_meV_per_atom": 30, "magnetic_order": "ferromagnetic", "kind_of_order_is_decided_in_this_method": false}, "notes_on_the_results": {"notes": ["The free electrons' plasma energy is 2.89 eV (3.5 across c and 0.2 along c). The plasmon is given for light polarised across c, where the crystal conducts best. With the transitions between bands, the lowest plasmon lies at 1.65 eV, where that polarisation's ε₁ rises through zero and ε₂, with the free electrons' part, is 0.28. By axis, the lowest plasmons are: 1.65 eV across c and none under 8 eV along c.", "Up to 8 eV, the mean ε₂ of the transitions between bands has local peaks of 4.1 at 3.1 eV and 2.2 at 5.8 eV. For light polarised across c, the ε₂ of the transitions between bands is already over 1 at 0.3 eV, the lowest energy that is looked at, so no onset is given. But it falls under 1 higher up. Counting only energies below 5 eV, it stays there longest from 0.31 eV, and that stretch ends at 2.51 eV. It stays under 1 from the plasmon up to 2.51 eV, which is a clear window of 0.86 eV.", "At 633 nm, depending on the polarisation, it reflects 2% across c and 11% along c, a contrast of 9 points.", "Between 0.5 and 5 eV, a small sphere of it in water absorbs with its most prominent peak at 1.28 eV, where its cross-section for each volume is 150 μm² per μm³ and ε is −3.4 + 0.59i for the polarisation that absorbs most. The sphere's plasmon needs ε₁ near −3.5 and a small ε₂.", "From 0.3 eV, the lowest energy that is looked at, to 1.60 eV the crystal is hyperbolic: ε₁ is negative for one polarisation and positive for another, and in both larger in size than ε₂. The loss matters least at 0.98 eV, where ε is −9.1 + 1.3i across c and 3.7 + 0.00i along c. Its upper end is set by the negative ε₁, and just beyond it ε is −0.29 + 0.30i across c.", "These are the figures of the magnetic order that is given, and can change much with that order. The plasma energy and colour can be far off if the moments are false. Correlation, which makes the electrons of a narrow f band heavier, is left out, so the real plasma energies are probably lower. Local fields would change ε most for light polarised perpendicular to its layers. r²SCAN+rVV10 misplaces the f levels of uranium, so the transitions from or to them are unreliable.", "The remaining notes are on the crystal's structure and ground state.", "The magnetic order is undecided, since the lowest states are too close to rank with confidence.", "r²SCAN puts the filled 5f levels of uranium too high and the empty ones too low, which can close a gap, and then makes its magnetic order unreliable. Such salts are usually insulators, so the real crystal may well have a gap."]}, "run_times": {"this_property": ["r²SCAN+rVV10 single point with independent-particle optics (9 atoms, 648 k-points, 58 empty bands, k·p interpolation between the k-points, spin-polarised): 43 min on 16 vCPUs (Intel Xeon)."]}}